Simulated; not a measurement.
{"formula": "Fe3CoB4", "space_group": "Pm", "property": "Bader charges", "method": {"name": "r²SCAN, with Bader's analysis of the density", "program": "our DFT code", "known_error": "In our tests on over 100 crystals, our DFT code's and VASP's mean charges of an element differed by 0.01 e in the median, and by about 0.3 e at most, in perchlorates, where our DFT code's match a calculation with all the electrons."}, "notes": ["Sites are numbered by element in the order of the structure's list, and are given only where an element's atoms differ by 0.05 e or more.", "A Bader charge is not an oxidation state: in a salt it's usually smaller, and in an alloy it also counts how the atoms share the space.", "Our own script averages the atoms' charges, and gives any maximum of the density on a bond between two like atoms of a non-metal or metalloid to those atoms.", "Electrons between the atoms, as in an electride, count as an atom's unless the density has a maximum there.", "The remaining notes are on the crystal's structure and ground state.", "r²SCAN puts the magnetic metals Cr, Fe and Co too low in energy beside many of their compounds, so one that has been made can seem unstable, most of all where that element is among its competing phases.", "r²SCAN can give a metal moments that are too large, or that the real one lacks, and can choose the wrong order."], "values": {"mean_charges_e": {"Fe": 0.55, "Co": 0.24, "B": -0.47}, "charges_of_unlike_sites_e": {"B1": -0.47, "B2": -0.44, "B3": -0.47, "B4": -0.52}, "mean_basin_volumes_Å3": {"Fe": 8.8, "Co": 9.0, "B": 7.1}}, "structure": {"cell": {"a": 4.012, "b": 2.949, "c": 5.389, "beta": 90.88}, "sites": [["Fe", "1a", 0, 0, 0], ["Fe", "1a", 0.2509, 0, 0.5112], ["Fe", "1b", 0.4905, 0.5, 0.8672], ["Co", "1b", 0.751, 0.5, 0.3609], ["B", "1a", 0.498, 0, 0.1586], ["B", "1a", 0.7544, 0, 0.6405], ["B", "1b", 0.2572, 0.5, 0.2259], ["B", "1b", 0.9825, 0.5, 0.715]], "relaxed_in": "r²SCAN", "starting_structure": "a calculated one from the Open Quantum Materials Database"}, "ground_state": {"method": "r²SCAN", "program": "our DFT code", "energy_above_hull_meV_per_atom": 30, "magnetic_order": "antiferromagnetic"}, "run_times": {"this_property": ["Our DFT code, r²SCAN single point with Bader charges (16 atoms, 648 k-points, spin-polarised): 85 s on 16 vCPUs (AMD EPYC)."]}}